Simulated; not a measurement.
{"formula": "Ho8CoGa3", "space_group": "P6_3mc", "property": "electron–phonon coupling and superconductivity", "method": {"name": "An attempt at harmonic phonons and their coupling to the electrons by linear response in r²SCAN, without spin–orbit coupling", "program": "our DFT code", "known_error": "In our tests on 39 superconductors it gave 0.3 to 5.5 times the measured transition temperature, and typically 1.3 times, on 20 its λ was typically 1.5 times the value inferred from experiment, and a few metals that hardly superconduct, or don't, got transitions of up to 12 K, but no crystal in those tests has 4f moments."}, "notes": ["The remaining notes are on the crystal's structure and ground state.", "Ho is calculated as trivalent, with its 4f electrons held in the core, so their moment and levels are left out. Its PAW file is pslibrary's, regenerated with an added f projector that was set by agreement with VASP."], "caution": "The crystal's structure or ground state is in some doubt; see the notes after the results.", "structure": {"cell": {"a": 9.889, "c": 6.873}, "sites": [["Ho", "2a", 0, 0, 0], ["Ho", "2b", "1/3", "2/3", 0.0978], ["Ho", "6c", 0.1728, 0.8272, 0.7791], ["Ho", "6c", 0.4632, 0.5368, 0.4787], ["Co", "2b", "1/3", "2/3", 0.7122], ["Ga", "6c", 0.1638, 0.8362, 0.2281]], "relaxed_in": "r²SCAN", "starting_structure": "a calculated one from the Materials Project"}, "values": {"electron_phonon_coupling_lambda": null, "superconducting_temperature_without_4f_moments_K": null}, "ground_state": {"method": "r²SCAN", "program": "our DFT code", "energy_above_hull_meV_per_atom": 0, "magnetic_order_without_4f_moments": "none"}, "notes_on_the_results": {"notes": ["No value is given. On its mesh of k-points, and without spin–orbit coupling, r²SCAN gives it a gap of about 0.2 eV, so the linear response wasn't started. The crystal may be a semiconductor, or a semimetal whose small pockets that mesh misses.", "The remaining notes are on the crystal's structure and ground state.", "The ground state's bands, in r²SCAN, touch or overlap only slightly, and that functional can close a real gap."]}, "run_times": {"this_property": ["Our DFT code, r²SCAN single point, 2 runs (24 atoms): 75 s (36 k-points) and 1.7 min (96 k-points) on 4 vCPUs (Intel Xeon).", "Our DFT code, r²SCAN relaxation (24 atoms, 96 k-points, 2 steps): 28 s on 16 vCPUs (Intel Xeon).", "Together these used 19 vCPU-minutes."]}}